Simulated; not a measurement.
{"formula": "Pd4Au4Zn", "space_group": "I4/mmm", "property": "optical response and colour of a metal", "method": {"name": "r²SCAN", "program": "dft", "known_error": "In our tests on 21 metals, its reflectance near 633 nm missed the measured one by 4 percentage points in the median, but by 19 to 28 in copper, TiN and AuAl₂, and in an earlier test by 38 in VN."}, "notes": ["The spectrum is that of independent particles, without local fields or spin–orbit coupling. The free electrons' damping isn't calculated, but taken as 0.1 eV. The transitions between bands are smeared by 0.1 eV, and their lifetimes, which would smooth peaks and dips, are left out.", "A reflectance is a flat surface's at normal incidence, and the colour is that of its mirror reflection in daylight. They and ε are means over polarisations. The film is free-standing and has that mean ε, and the sunlight is AM1.5G. The sphere is far smaller than the wavelength, and a value for a range is a mean over photon energy.", "r²SCAN puts the filled d bands of Au too high, so any transitions from them begin too low, in a true metal by some tenths of an eV.", "The lowest plasmon is taken as the first energy at which ε₁ rises through zero with an ε₂ under 2, or under 5 if that zero is sharp."], "structure": {"cell": {"a": 8.358, "c": 4.092}, "sites": [["Pd", "8i", 0.331, 0, 0], ["Au", "8h", 0.3341, 0.3341, 0], ["Zn", "2a", 0, 0, 0]], "relaxed_in": "r²SCAN", "starting_structure": "a calculated one from the Alexandria database"}, "values": {"unscreened_plasma_energy_of_free_electrons_eV": 6.29, "least_unscreened_plasma_energy_over_polarisations_eV": 5.97, "polarisation_of_plasmon_and_onset": "none, as they are those of the mean ε", "lowest_plasmon_eV": null, "interband_onset_eV": null, "reflectance_percent": {"450 nm": 50, "550 nm": 57, "633 nm": 61, "650 nm": 62}, "permittivity_at_633_nm": {"ε1": -7.7, "ε2": 16}, "interband_ε2": {"0.5 eV": 29, "0.75 eV": 24, "1 eV": 26, "1.25 eV": 22, "1.5 eV": 20, "2 eV": 15, "3 eV": 11, "5 eV": 5.2}, "plasmonic_quality_−ε1/ε2_at_633_nm": 0.48, "colour_CIELAB": {"L*": 80, "a*": 1, "b*": 6, "C*": 6}, "sunlight_absorbed_by_an_opaque_piece_percent": 35, "daylight_through_a_10_nm_film_percent": 30, "width_of_hyperbolic_range_eV": 0.0, "absorption_of_a_small_sphere_in_water_um2_per_um3": {"400 to 700 nm": 20, "700 to 1350 nm": 5.3}, "mean_interband_ε2_from_800_to_2500_nm": 24}, "ground_state": {"method": "r²SCAN", "program": "dft", "energy_above_hull_meV_per_atom": 48, "magnetic_order": "none"}, "notes_on_the_results": {"notes": ["The free electrons' plasma energy is 6.29 eV (6.4 across c and 6.0 along c). The mean ε₁ first rises through zero at 6.35 eV, but with an ε₂ of 4.2 that is too damped to count as a plasmon. With such a loss a zero counts only if its width is under a fifth of its energy, and this one's width is more than that energy. The mean ε has no plasmon up to 24 eV.", "The mean ε₂ of the transitions between bands is already over 1 at 0.3 eV, the lowest energy that is looked at, so no onset is given.", "At 633 nm, depending on the polarisation, it reflects 62% across c and 59% along c, a contrast of 3 points.", "The absorption of a small sphere of it in water has no strong, clear peak between 0.5 and 5 eV, but rises to 79 μm² per μm³ by 5 eV. The sphere's plasmon needs ε₁ near −3.5 and a small ε₂.", "From 7.08 eV to 7.28 eV, ε₁ is negative for one polarisation and positive for another, and that is the widest of several such stretches. But to count as hyperbolic it has to be larger in size than ε₂ in both, and no such range is 0.05 eV wide. Within that stretch it comes nearest at 7.11 eV, where ε is 0.06 + 3.5i across c and −0.06 + 3.9i along c."]}, "run_times": {"this_property": ["r²SCAN single point with independent-particle optics (9 atoms, 648 k-points, 146 bands, k·p interpolation between the k-points): 2.5 min on 4 vCPUs (AMD EPYC)."]}}